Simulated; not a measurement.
{"formula": "HgCd4Te5", "space_group": "R3m", "property": "band gap under pressure", "method": {"name": "r²SCAN+rVV10, from cells of slightly less and more volume with the shape and atoms relaxed, at 0 K", "program": "dft", "known_error": "In our tests of r²SCAN on nine mostly stiff crystals without moments, the gap's dE/d ln V was on average 1.0 eV from the measured one and its dE/dP 7 meV per GPa, though a soft crystal's error per GPa can be many times that."}, "notes": ["The remaining notes are on the crystal's structure and ground state.", "The ground state's two gaps alone don't show whether spin–orbit coupling has inverted the bands.", "Without spin–orbit coupling, a narrow gap in r²SCAN+rVV10 of a compound of Sb, Te, Hg or Tl can be too wide as well as too narrow.", "With spin–orbit coupling a gap in r²SCAN+rVV10 is usually too narrow, unless the bands are inverted, so it needn't be nearer the real one than the gap without."], "caution": "Some of these results are doubtful; see the notes after them.", "values": {"gap_slope_with_pressure_meV_per_GPa": 61.3, "gap_slope_with_log_volume_eV": -2.63, "least_direct_gap_slope_with_log_volume_eV": -2.63, "hydrostatic_bulk_modulus_GPa": 42.9}, "structure": {"cell": {"a": 4.61, "c": 56.436}, "sites": [["Hg", "3a", 0, 0, 0], ["Cd", "3a", 0, 0, 0.2], ["Cd", "3a", 0, 0, 0.3999], ["Cd", "3a", 0, 0, 0.5999], ["Cd", "3a", 0, 0, 0.8], ["Te", "3a", 0, 0, 0.0501], ["Te", "3a", 0, 0, 0.25], ["Te", "3a", 0, 0, 0.45], ["Te", "3a", 0, 0, 0.6499], ["Te", "3a", 0, 0, 0.85]], "relaxed_in": "r²SCAN+rVV10", "starting_structure": "a calculated one from the Alexandria database"}, "ground_state": {"method": "r²SCAN+rVV10", "program": "dft", "energy_above_hull_meV_per_atom": 2, "band_gap_eV": 0.62, "band_gap_with_spin_orbit_eV": 0.37, "magnetic_order": "none"}, "notes_on_the_results": {"notes": ["With 2% less and more volume (steps of 0.02 in ln V), and the shape and atoms relaxed, the pressure changes by +0.90 and −0.82 GPa, which is a bulk modulus of 42.9 GPa. Each 1% of volume changes a by 0.33% and c by 0.34%.", "The r²SCAN+rVV10 gap changes by +53 meV when squeezed and by −52 meV when stretched, so dE/d ln V is −2.63 eV and dE/dP is 61.3 meV per GPa.", "The gap stays direct, so the least direct gap has nearly the same slope.", "Spin–orbit coupling may invert the bands, and these values, which leave it out, could then be far off."]}, "run_times": {"this_property": ["r²SCAN+rVV10 relaxation in a fixed cell, 5 runs (10 atoms, 128 k-points): from 20 s (1 step) to 58 s (4 steps) on 16 vCPUs (AMD EPYC), summing to 3.3 min.", "r²SCAN+rVV10 single point with band energies, 3 runs (10 atoms, 100 k-points, bands at 15 k-points): 33 s each on 4 vCPUs (AMD EPYC), summing to 99 s.", "Together these used 59 vCPU-minutes."]}}